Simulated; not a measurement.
{"title": "2 As (top layer) → As₂(g) + a dimer vacancy, at the two atoms of one dimer (bare As and bare As) on GaAs(001)-c(4×4)β, strained by +3.0% in its plane", "sort": "desorption of a group V dimer", "process": "epitaxy on GaAs from the vapour, or its doping, pretreatment or contamination", "equation": "2 As (top layer) → As₂(g) + a dimer vacancy", "surface": "GaAs(001)-c(4×4)β, strained by +3.0% in its plane: blocks of three As dimers on a whole layer of As. It is clean. The site is the two atoms of one dimer (As and As), which are bare. That dimer is the middle one of its block.", "series": [{"series": "desorption of a group V dimer, as the strain changes (reaction: 2 As (top layer) → As₂(g) + a dimer vacancy; crystal: GaAs; face: (001)-c(4×4)β; cover of the other sites: none; at the two atoms of one dimer (bare As and bare As))", "what_changes": "the strain", "here": "strained by +3.0% in its plane"}, {"series": "desorption of a group V dimer, as the face changes (reaction: 2 As (top layer) → As₂(g) + a dimer vacancy; crystal: GaAs; cover of the other sites: none; strain: strained by +3.0% in its plane; at the two atoms of one dimer (bare As and bare As))", "what_changes": "the face", "here": "(001)-c(4×4)β"}], "method": {"slab": "The slab has 8 atomic layers, and was built, before its strain, at the bulk's r²SCAN+rVV10 lattice constants. Its lowest two layers are held, as is the underside's ending of H on three dangling bonds in four. The top's reconstruction and cover were chosen, and weren't tested against others. For this record DFT relaxed all but the 28 held atoms of the slab's 74 (Ga₂₄As₃₈H₁₂), in a periodic cell of 11.63 by 11.63 Å at 90° (1.35 nm²) that is 25 Å high.", "dft": "Plane-wave PAW DFT in our DFT code, with a cutoff of 510 eV (around which the plane waves fade out), a 2×2 mesh of k-points shifted from Γ by 0.5 and 0.5 of a step, Gaussian smearing of 0.02 eV and a dipole correction. Each gas is one molecule in a box, at the same cutoff. Structures were converged on r²SCAN+rVV10's own forces, to 0.03 eV/Å unless a doubt says otherwise, by our optimiser, in which a learned potential only chooses the next point. Each energy is then a single point with a search for lower electronic states, magnetic ones included. The values in HSE06-D3(BJ), rev-vdW-DF2 and RPBE are such single points on r²SCAN+rVV10's structures, and not those methods' own minima or saddles. RPBE has no dispersion term, so can put a state that dispersion binds, as it does a large adsorbed molecule, far too high.", "search": "Paths were searched with the potential PET-MAD (PET-MAD-S 1.6, learned from r²SCAN without spin), with D3(BJ) added. From 1 choice of reacting atoms it relaxed 80 poses with the bonds half made, tried to climb from 1 of them to saddles, and drove the bonds from 26 other starts, and found 11 paths, repeats included. One of the lowest paths was then tried in DFT. A lower path, or another reaction altogether, may exist.", "zero_point_terms": "They are harmonic, from the vibrations of 16 atoms at and around the reacting bonds, with all the others held. Each is for r²SCAN+rVV10's own states, and needn't suit a method whose value is between others."}, "known_errors": ["This sort of step hasn't been checked against measurements. Where 17 of our saddles' energies from the gas were set against experiments, mostly for small molecules on silicon and metals, r²SCAN+rVV10 was off by 0.38 eV on average (70% of their mean size), and too low in 16. On the same structures the error was 0.30 eV (55%) in rev-vdW-DF2, 0.28 eV (51%) in RPBE.", "In 94 random steps of this kind, a second search with two to four times the tries found a path more than 0.1 eV lower, or one with no barrier, in 6, where barriers averaged 1.0 eV. Six slower ones hadn't ended, and neither search can find a mechanism that wasn't among its routes.", "On our structures, mostly of non-metals, VASP's single points repeated 133 of r²SCAN+rVV10's barriers to 0.008 eV on average (1% of their mean size), and 159 reaction energies to 0.012 eV (1%). A finer k-mesh moved such values by under 0.01 eV on average (under 1%), and by 0.17 eV at most.", "Energies are electronic ones, extrapolated to no smearing, with no zero-point, thermal or entropy terms and no spin–orbit coupling. They hold for this slab and coverage, and the slab's size wasn't varied for this case."], "doubts": ["The two atoms are the first to leave a perfect layer, and leave a vacancy in it. So these values needn't be those that are measured as a whole layer desorbs."], "reacting_bonds": {"site_and_mechanism": "the two atoms leave together", "bonds_to_break": ["As4–As10", "As4–As11", "As6–As14", "As6–As12"]}, "outcome": "No saddle was found. The atoms were dragged into the product's bonding, and fell out of it when they were let go. So as far as it was followed, the step needs only the rise to the products apart. The rest of the way to the gas wasn't calculated.", "values": [{"quantity": "rise with no saddle", "definition": "The energy of the products apart less that of the surface before the step. r²SCAN+rVV10 found no saddle on the way. The other methods didn't test for one.", "eV": {"r²SCAN+rVV10": 4.38, "HSE06-D3(BJ)": 4.95, "rev-vdW-DF2": 4.07, "RPBE": 3.4}, "agreement": "The slab's 3 methods with dispersion span 0.88 eV, or 20% of r²SCAN+rVV10's value.", "zero_point_term_to_add_eV": {"r²SCAN+rVV10": -0.04}}, {"quantity": "reaction energy", "definition": "The energy of the products apart less that of the surface before the step. It's negative where the step releases energy. The surface after is the lowest of 6 relaxed forms.", "eV": {"r²SCAN+rVV10": 4.38, "HSE06-D3(BJ)": 4.95, "rev-vdW-DF2": 4.07, "RPBE": 3.4}, "agreement": "The slab's 3 methods with dispersion agree on the sign, and span 0.88 eV, or 20% of r²SCAN+rVV10's value. RPBE, without dispersion, has the same sign as r²SCAN+rVV10.", "zero_point_term_to_add_eV": {"r²SCAN+rVV10": -0.04}}], "states": {"about": "All of these are r²SCAN+rVV10's, unless a key names another method. An atom's number is its place in the cell, and a bonded neighbour is any atom within about 1.3 times the sum of the covalent radii, which at a saddle can be a mere contact. Energies count from the surface before the step, with any arriving gas far away. Bader's charges are left out where their basins were doubtful, and on a slab with covalent bonds between like atoms, where their signs can mislead. Löwdin's are on another scale, and are too positive by the electrons that their orbitals miss, as their mean shows. A slab's gap and edges are those of the whole thin slab at its k-points, surface states and underside included, so they aren't the material's own. Those points omit Γ, so they can overstate even the slab's gap, and serve only to compare states. Where a molecule has no bound empty level, its LUMO is a state of its box. The dipole is the whole cell's, and is positive where its positive end is on top.", "in_order": [{"state": "the surface before the step", "is": "a minimum", "energy_eV": 0.0, "lengths_Å": {"As4–As10": 2.52, "As4–As11": 2.52, "As6–As14": 2.52, "As6–As12": 2.52}, "bonded_neighbours_Å": {"As4": "As10 2.52, As11 2.52, As6 2.56", "As6": "As14 2.52, As12 2.52, As4 2.56", "As10": "Ga20 2.43, Ga18 2.65, As2 2.50, As4 2.52", "As11": "Ga22 2.43, Ga19 2.65, As5 2.50, As4 2.52", "As12": "Ga20 2.43, Ga21 2.65, As3 2.50, As6 2.52", "As14": "Ga22 2.43, Ga16 2.65, As1 2.50, As6 2.52"}, "loewdin_charges_e": {"As4": 0.07, "As6": 0.07, "As10": 0.09, "As11": 0.09, "As12": 0.08, "As14": 0.08, "mean of all atoms": 0.03}, "gap_eV": {"r²SCAN+rVV10": 1.15, "HSE06-D3(BJ)": 1.58}, "band_edges_from_the_vacuum_eV": {"r²SCAN+rVV10": {"highest_filled": -5.32, "lowest_empty": -4.17}, "HSE06-D3(BJ)": {"highest_filled": -5.53, "lowest_empty": -3.95}}, "dipole_e_Å": -0.44}, {"state": "the path's start", "is": "a minimum", "energy_eV": 0.0, "lengths_Å": {"As4–As10": 2.53, "As4–As11": 2.53, "As6–As14": 2.52, "As6–As12": 2.52}}, {"state": "the path's end", "is": "no minimum, but the point to which the atoms were dragged", "energy_eV": 4.27, "lengths_Å": {"As4–As10": 4.12, "As4–As11": 4.12, "As6–As14": 4.11, "As6–As12": 4.11}}, {"state": "the surface after the step", "is": "a minimum", "bonded_neighbours_Å": {"As10": "As2 2.32, Ga18 2.57, Ga20 2.61", "As11": "As5 2.32, Ga19 2.57, Ga22 2.61", "As12": "Ga20 2.45, Ga21 2.50, As3 2.47", "As14": "Ga22 2.45, Ga16 2.50, As1 2.47"}, "loewdin_charges_e": {"As10": -0.04, "As11": -0.04, "As12": -0.09, "As14": -0.09, "mean of all atoms": 0.03}, "gap_eV": {"r²SCAN+rVV10": 0.42, "HSE06-D3(BJ)": 0.76}, "band_edges_from_the_vacuum_eV": {"r²SCAN+rVV10": {"highest_filled": -5.29, "lowest_empty": -4.87}, "HSE06-D3(BJ)": {"highest_filled": -5.46, "lowest_empty": -4.71}}, "dipole_e_Å": -0.41}, {"state": "the leaving gas", "is": "a molecule of As₂", "bonded_neighbours_Å": {"As4": "As6 2.09", "As6": "As4 2.09"}, "loewdin_charges_e": {"As4": 0.06, "As6": 0.06, "mean of all atoms": 0.06}, "homo_lumo_gap_eV": {"r²SCAN+rVV10": 3.47, "HSE06-D3(BJ)": 4.03}}]}, "structures": {"about": "Positions in Å of the reacting groups and the atoms that hold them, with the vacuum along +z. The slab is periodic in its plane, so two bonded atoms may be printed a cell apart. The minima and saddles are r²SCAN+rVV10's.", "the path's start": "As1 5.49 11.00 16.51; As2 9.17 3.66 16.52; As3 11.00 5.49 16.51; As4 6.42 6.42 16.43; As5 3.66 9.17 16.52; As6 8.23 8.23 16.44; As10 7.38 4.56 15.02; As11 4.56 7.38 15.02; As12 10.08 7.27 15.02; As14 7.27 10.08 15.01; Ga16 8.88 11.91 13.97; Ga18 5.77 2.74 13.97; Ga19 2.74 5.77 13.97; Ga20 8.77 5.88 13.51; Ga21 11.91 8.88 13.97; Ga22 5.88 8.77 13.51", "the surface after the step": "As1 5.30 11.12 16.37; As2 9.37 3.55 15.68; As3 11.12 5.30 16.37; As5 3.55 9.37 15.68; As10 7.29 4.49 15.22; As11 4.49 7.29 15.22; As12 10.11 7.33 15.40; As14 7.33 10.11 15.40; Ga16 8.59 0.06 13.93; Ga18 5.87 2.77 13.93; Ga19 2.77 5.87 13.93; Ga20 8.85 5.98 13.77; Ga21 11.69 8.59 13.93; Ga22 5.98 8.85 13.77"}, "run_times": ["relaxations with the learned potential PET-MAD and D3(BJ) (74 atoms): 16 s on 8 vCPUs (Intel Xeon).", "search for the step's paths with the learned potential PET-MAD and D3(BJ) (74 atoms): 1,795 s on 16 vCPUs (AMD EPYC).", "r²SCAN+rVV10 relaxation in our DFT code, with the learned potential PET-MAD choosing the steps, 7 runs (72 to 74 atoms): 87 to 403 s each on 16 vCPUs (AMD EPYC, Intel Xeon).", "r²SCAN+rVV10 single point in our DFT code, with a search for lower electronic states, 10 runs (72 to 74 atoms): 144 to 863 s each on 16 vCPUs (AMD EPYC, Intel Xeon).", "r²SCAN+rVV10 search for saddles and their ends in our DFT code, with the learned potential PET-MAD choosing the steps (74 atoms): 4,015 s on 16 vCPUs (AMD EPYC).", "r²SCAN+rVV10 relaxation of a molecule in our DFT code, with the learned potential PET-MAD choosing the steps (2 atoms): 29 s on 8 vCPUs (AMD EPYC).", "r²SCAN+rVV10 single point of a molecule in our DFT code, with a search for lower electronic states (2 atoms): 40 s on 8 vCPUs (AMD EPYC).", "rev-vdW-DF2 single point of a molecule in our DFT code, with a search for lower electronic states (2 atoms): 15 s on 8 vCPUs (AMD EPYC).", "RPBE single point of a molecule in our DFT code, with a search for lower electronic states (2 atoms): 11 s on 8 vCPUs (Intel Xeon).", "HSE06-D3(BJ) single point of a molecule in our DFT code, with a search for lower electronic states (2 atoms): 17 s on 8 vCPUs (Intel Xeon).", "rev-vdW-DF2 single point in our DFT code, with a search for lower electronic states, 2 runs (72 to 74 atoms): 98 to 169 s each on 16 vCPUs (AMD EPYC).", "RPBE single point in our DFT code, with a search for lower electronic states, 2 runs (72 to 74 atoms): 101 to 135 s each on 16 vCPUs (AMD EPYC).", "HSE06-D3(BJ) single point in our DFT code, with a search for lower electronic states, 2 runs (72 to 74 atoms): 21 to 24 s each on one H200.", "r²SCAN+rVV10 force constants by finite differences in our DFT code, 2 runs (72 to 74 atoms): 1,313 to 2,349 s each on 16 vCPUs (AMD EPYC, Intel Xeon).", "r²SCAN+rVV10 force constants by finite differences in our DFT code (2 atoms): 37 s on 8 vCPUs (Intel Xeon)."]}